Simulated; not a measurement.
{"formula": "BaSm2PtO5", "space_group": "P4/mbm", "property": "doping limits", "method": {"name": "r²SCAN supercells of the charged native defects, at one k-point, corrected for their size, and set against HSE06's band edges", "program": "VASP 6.6.1, with our DFT code for the band edges and the permittivity, and pydefect 0.10.1 for the correction", "known_error": "Where two crystals' limits differed by 0.75 eV or more, the one with the lower value had reached the higher measured carrier density in 26 of 26 p-type pairs, mostly against three oxides, and 36 of 47 n-type ones, and in wide gaps the limits can be too hopeful by 0.7 eV or more."}, "notes": ["The limits are from vacancies of Ba, Sm, Pt and O; interstitial Ba, Sm, Pt and O; the antisites O on Ba, O on Sm, O on Pt, Ba on O, Sm on O, Sm on Ba, Sm on Pt, Pt on O, Pt on Ba, Pt on Sm and Ba on Sm. Net charges are in brackets, with any spin. With its electrons paired, each is taken at its usual charges, or, if it has none, at growing charges of both signs, up to one that is too great for it, and beyond 4 only as far as its ions' full charges lead. Unpaired electrons are tried where one of those states has a level for them. A listed state needn't be the defect's stable one anywhere in the gap, and at a high charge may include carriers that the host traps beside it. The supercell has 72 atoms, and its images lie 11.1 Å apart. There, at one mean-value k-point, away from Γ, VASP relaxed 128 defect structures with PBEsol, and then, with r²SCAN, each defect's best at each charge that it held. A relaxation stops, often at its first step in the second functional, once it is predicted to gain under 4 meV more in the first or 8 meV in the second, and that gain is counted. One that runs out of steps may have up to 50 meV left. The size correction (after Kumagai and Oba) uses a static permittivity of 23 to 24 by axis.", "A limit is the Fermi level at which the first of these native defects costs nothing, and says nothing of whether a dopant dissolves or is shallow.", "The remaining notes are on the crystal's structure and ground state.", "Sm is calculated as trivalent, with its 4f electrons held in the core, so their moment and levels are left out. Its PAW file is pslibrary's, regenerated with an added f projector that was set by agreement with VASP.", "Sm's empty 4f level may really lie below the conduction band, and narrow the gap.", "The gap in r²SCAN is usually too narrow, unless a real 4f level lies inside it.", "With spin–orbit coupling a gap in r²SCAN is usually too narrow, so it needn't be nearer the real one than the gap without.", "The ground state's values with spin–orbit coupling are our DFT code's without it, plus the changes that VASP finds in r²SCAN, since our DFT code can't add it with our PAW files that hold 4f electrons in the core."], "caution": "Some of these results are doubtful; see the notes after them.", "structure": {"cell": {"a": 6.683, "c": 5.915}, "sites": [["Ba", "2a", 0, 0, 0], ["Sm", "4h", 0.1734, 0.6734, 0.5], ["Pt", "2d", 0, 0.5, 0], ["O", "2b", 0, 0, 0.5], ["O", "8k", 0.3603, 0.8603, 0.256]], "relaxed_in": "r²SCAN", "starting_structure": "a measured one from the Crystallography Open Database"}, "values": {"host_band_gap_eV": 3.9, "p_type_limit_above_valence_band_eV": 0.27, "n_type_limit_below_conduction_band_eV": 1.71, "growth_for_these_limits": "the best for each doping", "are_only_lower_bounds": true}, "ground_state": {"method": "r²SCAN", "program": "our DFT code", "energy_above_hull_meV_per_atom": 0, "magnetic_order_without_4f_moments": "none"}, "notes_on_the_results": {"notes": ["Aligned by the mean electrostatic potential, HSE06's valence-band top lies 0.82 eV below r²SCAN's, and its conduction-band bottom 0.17 eV above r²SCAN's, whose gap is 2.91 eV with the supercell's settings. These values leave out spin–orbit coupling, which narrows the ground state's gap by 0.14 eV. The 4f electrons of Sm are held in the core, so any band edge, level or trapping that they would bring is left out. In compounds of Pt, HSE06's gap may err either way, and the limits with it, which we haven't checked. The chemical potentials are bounded by the crystal's competing phases, calculated in our DFT code with r²SCAN at 0 K, and by O₂ at 1000 K and 1 bar, with free energies from CODATA and the NIST-JANAF tables. Any lower form of its own formula is ignored.", "p-type limit: 0.27 eV, counted from the valence-band top into the gap. With the Fermi level there, the O vacancy (2+) costs nothing. By HSE06's edges that is too near the edge to tell whether p-type doping is hindered. This is in the growth that favours p-type doping most, with chemical potentials, counted from the elements at 0 K, of −4.70 eV for Ba, −7.67 eV for Sm, −0.73 eV for Pt and −1.10 eV for O, in equilibrium with O₂ gas at 1000 K and 1 bar, solid Sm₂O₃ from the Materials Project and solid Ba₄Pt₃O₉ from the Materials Project.", "In that growth, with the Fermi level at the valence-band top, the formation energies, in the order in which the donors would pin it, are −0.54 eV for the O vacancy (2+), 2.65 eV for Pt on O (4+), 0.70 eV for Sm on Ba (+), 3.67 eV for Pt on O (3+, spin 1/2), 6.26 eV for Sm on O (5+), 5.33 eV for Ba on O (4+), 1.71 eV for Sm on Pt (+), 6.86 eV for Sm on O (4+, spin 1/2), 1.80 eV for Pt on Sm (+), 5.61 eV for interstitial Sm (3+), 3.76 eV for Pt on Ba (2+, spin 1), 2.08 eV for the O vacancy (+, spin 1/2), 4.33 eV for interstitial Pt (2+), 4.75 eV for Pt on O (2+), 7.39 eV for Ba on O (3+, spin 1/2), 7.46 eV for Sm on O (3+), 6.98 eV for interstitial Ba (2+), 4.17 eV for Pt on Ba (+, spin 3/2), 8.46 eV for interstitial Sm (2+, spin 1/2), 8.59 eV for Ba on O (2+), 4.83 eV for interstitial Pt (+, spin 1/2), 10.03 eV for Sm on O (2+, spin 1/2), 5.75 eV for Pt on O (+, spin 1/2), 9.19 eV for interstitial Ba (+, spin 1/2), 11.44 eV for Ba on O (+, spin 1/2) and 13.59 eV for Sm on O (+, spin 1). Around the O vacancy (2+), its 4 nearest Sm (at first 2.47 Å away) move about 0.15 Å outwards, its 2 nearest Ba (at first 2.96 Å away) move about 0.1 Å outwards, and its 8 nearest O (at first 2.96 Å away) move about 0.15 Å inwards.", "n-type limit: 1.71 eV, counted from the conduction-band bottom into the gap. With the Fermi level there, the Sm vacancy (3−) costs nothing. This is in the growth that favours n-type doping most, with chemical potentials, counted from the elements at 0 K, of −3.79 eV for Ba, −6.44 eV for Sm, 0.00 eV for Pt and −1.92 eV for O, in equilibrium with elemental Pt, solid Sm₂O₃ from the Materials Project and solid BaSm₂O₄ from the Materials Project.", "In that growth, with the Fermi level at the conduction-band bottom, the formation energies, in the order in which the acceptors would pin it, are −5.14 eV for the Sm vacancy (3−), −3.23 eV for the Pt vacancy (2−), −1.44 eV for Ba on Sm (−), −2.62 eV for the Ba vacancy (2−), −4.59 eV for O on Pt (4−), −2.57 eV for O on Pt (3−, spin 1/2), −4.09 eV for O on Sm (5−), −3.10 eV for O on Ba (4−), −3.10 eV for O on Sm (4−, spin 1/2), −1.97 eV for O on Ba (3−, spin 1/2), −1.75 eV for O on Sm (3−), −0.90 eV for interstitial O (2−), −0.75 eV for O on Pt (2−), −0.25 eV for Pt on Sm (2−, spin 1/2), 0.19 eV for O on Ba (2−), 0.33 eV for interstitial O (−, spin 1/2), 0.99 eV for O on Sm (2−, spin 1/2), 3.77 eV for Pt on O (4−), 1.37 eV for Pt on Sm (−), 4.24 eV for Pt on O (3−, spin 1/2), 3.79 eV for Pt on O (2−), 9.33 eV for Ba on O (4−), 9.51 eV for Ba on O (3−, spin 1/2), 11.43 eV for Sm on O (3−), 4.12 eV for Pt on O (−, spin 1/2), 11.75 eV for Sm on O (2−, spin 1/2), 14.20 eV for Ba on O (2−), 13.81 eV for Sm on O (−, spin 1) and 14.20 eV for Ba on O (−, spin 1/2). Where a defect costs more at a greater charge, by these energies it never takes that charge with the Fermi level in the gap. For a lower form of Sm on O (3−) there is only a rough estimate from PBEsol, by which it would pin the Fermi level later. Around the Sm vacancy (3−), its 8 nearest O (at first 2.28 to 2.55 Å away) move about 0.2 Å outwards.", "Interstitial Pt (4+), interstitial Pt (3+), O on Ba (2+), O on Ba (+), O on Sm (+), O on Pt (2+), O on Pt (+), the Ba vacancy (−), the Sm vacancy (2−), O on Ba (−) and O on Sm (−) are left out, since each doesn't hold that charge here, and takes electrons from the valence band or from distant atoms. The Pt vacancy (3−), Ba on O (5−) and Sm on O (4−) are left out, since each doesn't hold that charge here, and gives electrons to the conduction band or to distant atoms. Whether a defect holds a charge was tested only in PBEsol or r²SCAN, so a state that is left out might be held with the Fermi level between r²SCAN's band edge and HSE06's. The p-type limit lies beyond r²SCAN's own band edge, so such a state could pin the Fermi level sooner. A hole or an electron in a wide orbital that is made of a band's own states is taken to move with that band's edge from r²SCAN to HSE06. The formation energies above include that change, which is 0.34 eV for Ba on O (2−) and 0.17 eV for Sm on O (−, spin 1).", "A self-trapped hole in the perfect crystal, which isn't counted here, costs nothing with the Fermi level 0.41 eV above the valence-band top, so by this method it pins the Fermi level there first.", "The remaining notes are on the crystal's structure and ground state.", "The ground state's band edges weren't searched for again with spin–orbit coupling, so its gap with that may be too wide."]}, "run_times": {"this_property": ["Our DFT code, r²SCAN single point (18 atoms, 36 k-points): 8 s on 4 vCPUs (AMD EPYC).", "Our DFT code, HSE06 single point with band energies (18 atoms, 36 k-points, bands at 3 k-points): 2.1 min on 16 vCPUs (AMD EPYC).", "Our DFT code, r²SCAN single point with band energies (18 atoms, 5×5×5 k-mesh, bands at 4 k-points): 15 s on 4 vCPUs (AMD EPYC).", "Our DFT code, r²SCAN DFPT Γ-point phonons, permittivity and Born charges with their ground state (18 atoms, 36 k-points, 128-point k-mesh for the field's response in a reduced basis): 4.1 min on 16 vCPUs (AMD EPYC).", "pydefect, finite-size charge corrections, 188 runs: 2 to 5 s each on 4 vCPUs, summing to 7.5 min.", "Its runs, timed or not, include those on the perfect crystal, and any on an element, but not those behind its hull of competing phases."]}}